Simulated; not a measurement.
{"formula": "Cu6Sn5", "space_group": "C2/c", "property": "relaxed structure and ground state", "method": {"name": "rev-vdW-DF2", "program": "VASP 6.6.1", "in_general": "The crystal is relaxed with density functional theory in VASP, a plane-wave PAW code, using rev-vdW-DF2, a nonlocal van der Waals functional, with spin. DFT starts from a learned potential's guess (PET-MAD or PET-OMat) where that lies near the starting structure, and from the starting structure too where the guess goes far. A few collinear magnetic orders are tried wherever a moment survives, and the relaxation keeps the starting symmetry unless such an order lowers it. All this is at 0 K, for perfectly ordered crystals, without zero-point energy, spin–orbit coupling or a Hubbard U. VASP gives the energies, forces and stresses, and our own optimiser moves the atoms and the cell, with the stress corrected for the finite cutoff."}, "values": {"volume_Å3_per_atom": 18.06, "density_g_per_cm3": 8.15, "formation_energy_eV_per_atom": -0.029, "band_gap_eV": 0.0, "magnetic_order": "none"}, "structure": {"cell": {"a": 11.064, "b": 7.332, "c": 9.907, "beta": 98.66}, "sites": [["Cu", "4a", 0, 0, 0], ["Cu", "4e", 0, 0.1602, 0.25], ["Cu", "8f", 0.1016, 0.472, 0.2037], ["Cu", "8f", 0.1933, 0.0054, 0.8902], ["Sn", "4e", 0, 0.7992, 0.25], ["Sn", "8f", 0.108, 0.3376, 0.4716], ["Sn", "8f", 0.2135, 0.1541, 0.1427]], "relaxed_in": "rev-vdW-DF2", "starting_structure": "a measured one from the Crystallography Open Database", "before_relaxation": {"space_group": "C2/c", "cell": {"a": 11.036, "b": 7.288, "c": 9.841, "beta": 98.81}, "sites": [["Cu", "4a", 0, 0, 0], ["Cu", "4e", 0, 0.1667, 0.25], ["Cu", "8f", 0.1, 0.4862, 0.2], ["Cu", "8f", 0.1959, 0.0069, 0.8917], ["Sn", "4e", 0, 0.8057, 0.25], ["Sn", "8f", 0.1083, 0.3472, 0.4666], ["Sn", "8f", 0.2116, 0.1667, 0.1442]]}}, "measured": ["Measured at an unlisted temperature: a = 11.036 Å, b = 7.288 Å, c = 9.841 Å and β = 98.81° (Larsson et al., Acta Crystallographica B, 1994; COD 2101211). The relaxed volume is 1.6% larger. In the measured cell, the relaxed fractional coordinates put every atom within 0.11 Å of its measured place."], "notes_on_the_results": {"notes": ["Relaxed Cu₆Sn₅: space group C2/c, 22 atoms in the primitive cell, 18.06 Å³ per atom, 8.15 g/cm³", "Neighbours: Cu1 has 4 Cu (2 at 2.54 and 2 at 2.74 Å) and 6 Sn (2 at 2.78, 2 at 2.80 and 2 at 2.88 Å). Cu2 has 6 Cu (2 at 2.62, 2 at 2.66 and 2 at 2.74 Å) and 5 Sn (1 at 2.65, 2 at 2.67 and 2 at 2.73 Å). Cu3 and Cu4 have 3 Cu at 2.54 to 2.66 Å and 6 Sn at 2.70 to 2.85 Å. Sn1 has 7 Cu at 2.65 to 2.88 Å and 4 Sn (2 at 3.32 and 2 at 3.36 Å). Sn2 has 7 Cu at 2.67 to 2.85 Å and 3 Sn (1 at 3.32, 1 at 3.35 and 1 at 3.36 Å). Sn3 has 7 Cu at 2.71 to 2.80 Å and 3 Sn (1 at 3.35 and 2 at 3.36 Å).", "Formation energy: −0.029 eV per atom, from fcc Cu (space group Fm-3m) and grey Sn (space group Fd-3m).", "Magnetism: no moments. No lower state came from starting with parallel spins.", "Band gap (rev-vdW-DF2): none, so it is a metal. The density of states at the Fermi level, averaged over about 0.1 eV, is 0.35 per eV per atom."]}, "run_times": {"this_calculation": ["The learned potential PET-MAD, first guess at the structure, which DFT may not use (22 atoms): 21 s on 4 vCPUs (Intel Xeon).", "VASP, rev-vdW-DF2 single point, 4 runs (22 atoms): from 3.4 min (16 k-points, spin-polarised, light settings) to 6.6 min (72 k-points, spin-polarised, light settings) on 32 vCPUs, summing to 20 min.", "The learned potential PET-OMat, finite-difference Hessian to precondition DFT's relaxation, 2 runs (22 atoms): 10 to 13 s each on 4 vCPUs (AMD EPYC).", "VASP, rev-vdW-DF2 relaxation, 2 runs (22 atoms, 3 steps): 11 min (48 k-points) and 18 min (120 k-points) on 32 vCPUs (AMD EPYC).", "VASP, rev-vdW-DF2 single point with band energies (22 atoms, 120 k-points, bands at 103 k-points): 12 min on 32 vCPUs (AMD EPYC).", "Together these used 33 vCPU-hours."]}}